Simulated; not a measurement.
{"formula": "CoO", "space_group": "R-3m", "property": "sound speeds, the Debye temperature, and rough estimates of the thermal conductivity", "method": {"name": "Christoffel's equation for sound, starting from the crystal as relaxed in PBE+D3", "program": "dft", "in_general": "The elastic constants, from strained cells in the ground state's own method, give the speeds and the Debye temperature. Cahill's model gives the conductivity of a glass, and Slack's formula a rough one for the crystal, with no scattering calculated and the anharmonicity guessed from Poisson's ratio. In our test on 51 measured crystals, with r²SCAN's elastic constants, Slack's was typically off by a factor of 2.6, either way. The ground state's own program gives the stresses. Our own scripts fit the elastic constants to them, and apply the published formulas.", "caveats": ["The ground state's runs didn't search the filling of the open d or f shell, so a state of lower energy, perhaps with a gap, may have been missed."]}, "caution": "Some of these results are doubtful; see the notes after them.", "values": {"longitudinal_sound_speed_of_a_polycrystal_in_km/s": null, "shear_sound_speed_of_a_polycrystal_in_km/s": null, "Debye_mean_of_the_sound_speeds_in_km/s": null, "highest_sound_speed_in_any_direction_in_km/s": null, "lowest_sound_speed_in_any_direction_in_km/s": null, "acoustic_impedance_of_a_polycrystal_in_MRayl": null, "Debye_temperature_from_the_elastic_constants_in_K": null, "least_lattice_thermal_conductivity_at_300_K_by_Cahill's_model_in_W/(m_K)": null, "lattice_thermal_conductivity_at_300_K_by_Slack's_formula_in_W/(m_K)": null}, "structure": {"cell": {"a": 2.898, "c": 7.972}, "sites": [["Co", "3a", 0, 0, 0], ["O", "3b", 0, 0, 0.5]], "relaxed_in": "PBE+D3", "starting_structure": "a measured one from the Crystallography Open Database"}, "notes_on_the_results": {"notes": ["Sound, from the elastic constants by the DFT code's PBE+D3: not settled. The energy jumps in a strained cell, as it does where the electrons end in another state, so the stresses give no reliable elastic constants."], "on_the_method": {"caveats": ["D3's coefficients change steeply with this crystal's size, which may have given it a false cell, energy, modulus or magnetic order."]}}, "run_times": {"this_calculation": ["PBE+D3 relaxation in a fixed cell for the elastic constants, 5 runs (4 atoms, 25×25×25 k-mesh, spin-polarised, 1 step): 35 s to 2.1 min each on 16 vCPUs (AMD EPYC), summing to 7.4 min."]}}